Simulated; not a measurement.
{"formula": "Ba2Au3Zn4Ga", "space_group": "P-4m2", "property": "relaxed structure and formation energy", "method": {"name": "r²SCAN", "program": "dft", "known_error": "On alloys and other crystals with few anions or none in our tests, it missed measured formation enthalpies by 0.05 eV per atom and volumes by 1.5% on average. Its competing phases and elements may have used any of our builds. Put on one zero, their energies agreed within 0.13 meV per atom in nine of ten, but about one magnetic run in fifty ended in another state."}, "notes": ["A learned potential took the relaxation's first steps, and DFT finished it. No distortion of lower symmetry was looked for, except any that an order of spins or orbitals brings, so the crystal may be unstable against one.", "The values with spin–orbit coupling rest on a further run, with no atom moved. All the others leave it out.", "The hull is built from a list of measured and predicted phases of these elements, in the same method. Most of those were relaxed by a learned potential and then loosely by DFT, which in a few left the potential's cell as it was.", "In our tests the cohesive energies of 22 transition metals missed by 0.4 eV per atom on average, and a compound carries its elements' errors in proportion.", "The states at the Fermi level are averaged over about 0.1 eV.", "A label such as Au1 counts that element's sites, in the structure's order.", "The formation energy is relative to bcc Ba, fcc Au, hcp Zn and α-Ga.", "Our list of phases has no other structure of this formula, so none was compared."], "structure": {"cell": {"a": 4.581, "c": 10.726}, "sites": [["Ba", "2g", 0, 0.5, 0.2479], ["Au", "1a", 0, 0, 0], ["Au", "2g", 0, 0.5, 0.6256], ["Zn", "1c", 0.5, 0.5, 0.5], ["Zn", "1d", 0, 0, 0.5], ["Zn", "2g", 0, 0.5, 0.8769], ["Ga", "1b", 0.5, 0.5, 0]], "relaxed_in": "r²SCAN", "before_relaxation": {"source": "a calculated one from the Alexandria database", "space_group": "P-4m2", "cell": {"a": 4.595, "c": 11.061}, "sites": [["Ba", "2g", 0, 0.5, 0.2481], ["Au", "1a", 0, 0, 0], ["Au", "2g", 0, 0.5, 0.6284], ["Zn", "1c", 0.5, 0.5, 0.5], ["Zn", "1d", 0, 0, 0.5], ["Zn", "2g", 0, 0.5, 0.8746], ["Ga", "1b", 0.5, 0.5, 0]]}}, "values": {"formation_energy_eV_per_atom": -0.493, "energy_above_hull_meV_per_atom": 38, "cohesive_energy_eV_per_atom": 2.8, "band_gap_eV": 0.0, "states_at_fermi_level_per_eV_per_atom": 0.47, "unenhanced_sommerfeld_coefficient_mJ_per_K2_per_mol_of_atoms": 1.1, "density_g_per_cm3": 8.83, "volume_Å3_per_atom": 22.51, "magnetic_order": "none", "formation_energy_with_spin_orbit_eV_per_atom": -0.502, "band_gap_with_spin_orbit_eV": 0.0, "states_at_fermi_level_with_spin_orbit_per_eV_per_atom": 0.45, "dimensions_of_bonding": 3, "is_polar": false, "nearest_neighbours_Å": {"Au–Zn": 2.64, "Zn–Ga": 2.64, "Ba–Zn": 3.5}, "neighbours": {"Ba": "8 Zn (4 at 3.50 and 4 at 3.54 Å), 6 Au at 3.51 Å and 2 Ga at 3.51 Å", "Au1": "4 Zn at 2.64 Å, 4 Ga at 3.24 Å and 4 Ba at 3.51 Å", "Au2": "5 Zn (4 at 2.66 and 1 at 2.70 Å) and 4 Ba at 3.51 Å", "Zn1 and Zn2": "4 Au at 2.66 Å, 4 Zn at 3.24 Å and 4 Ba at 3.54 Å", "Zn3": "3 Au (2 at 2.64 and 1 at 2.70 Å), 2 Ga at 2.64 Å and 4 Ba at 3.50 Å", "Ga": "4 Zn at 2.64 Å, 4 Au at 3.24 Å and 4 Ba at 3.51 Å"}, "lowest_mixture_of_other_formulas": [{"formula": "BaAu2Zn3", "space_group": "Cmcm", "share_of_atoms": 0.637, "formation_energy_eV_per_atom": -0.493, "structure_is_from": "our own calculations"}, {"formula": "BaAuGa", "space_group": "P2_13", "share_of_atoms": 0.244, "formation_energy_eV_per_atom": -0.738, "structure_is_from": "OQMD"}, {"formula": "BaZn13", "space_group": "Fm-3c", "share_of_atoms": 0.087, "formation_energy_eV_per_atom": -0.216, "structure_is_from": "the Materials Project"}, {"formula": "BaAuGa3", "space_group": "Cmcm", "share_of_atoms": 0.031, "formation_energy_eV_per_atom": -0.594, "structure_is_by_analogy": true}], "energy_above_that_mixture_meV_per_atom": 38}, "notes_on_the_results": {"notes": ["No lower state came from starting with parallel spins."]}, "run_times": {"relaxation_and_ground_state": ["The learned potential PET-MAD, first guess at the structure, which DFT may not use (10 atoms): 17 s on 4 vCPUs (AMD EPYC).", "r²SCAN single point, 5 runs (10 atoms): from 13 s (144 k-points, light settings) to 29 s (384 k-points) on 4 vCPUs (AMD EPYC), summing to 1.8 min.", "r²SCAN relaxation (10 atoms, 192 k-points, 6 steps): 12 s on 16 vCPUs (AMD EPYC).", "r²SCAN single point with band energies (10 atoms, 196 k-points, bands at 121 k-points): 15 s on 16 vCPUs (AMD EPYC).", "r²SCAN single point with density of states (10 atoms, 147 k-points, 1,176-point k-mesh for the density of states): 20 s on 16 vCPUs (AMD EPYC).", "r²SCAN+SOC single point with density of states (10 atoms, 147 k-points, 1,176-point k-mesh for the density of states): 55 s on 16 vCPUs (AMD EPYC).", "Together these used 35 vCPU-minutes."]}}